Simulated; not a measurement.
{"material": "amorphous SiO₂/largely crystalline HfO₂ with an oxide layer of 75% Th and 25% Sr", "family": "dipole layers between amorphous silica and largely crystalline hafnia", "design": {"dopant": "Sr", "codopant": "Th", "share": 75}, "added_cations_1e14_per_cm2": {"Sr": 1.81, "Th": 5.44}, "method": "Learned potentials made this structure. NEP89 quenched the two films, and PET-MAD relaxed them, and then, with every mass set to 25 u, melted the middle of the stack at 5000 K, held it at 3200 K for 4.5 ps, cooled it to 1400 K in 9 ps and then to 100 K, and relaxed it. r²SCAN at 500 eV (PAW, Γ point, dipole correction) then relaxed it for up to 12 steps, towards 0.12 eV/Å. Atoms tagged 0 stayed where the potentials put them, and those tagged 2 moved as one body. The undoped stacks' and crystalline oxides' values were calculated beforehand in the DFT code, with the same PAW files. A threshold shift is the vacuum step of a blank, which is the same stack with a layer of HfO₂, less this stack's.", "check_against_measurements": "This method missed its check: for six elements, differences between mean shifts were 0.32 V off, where 0.25 was allowed and predicting no change gives 0.44. That supports a large change's direction, and not its size. The other quantities are unchecked. Measured with Sr alone, in other stacks: the most negative of five caps of unknown dose (Kirsch et al., Applied Physics Letters, 2008), whose shifts were 0.25 to 0.6 V in size (Sivasubramani et al., VLSI Symposium 2007). No measured shift was compared for Th.", "limits": "There is no silicon channel, gate metal or fixed charge, and the layer was put at the interface by hand. The potentials have no explicit long-range electrostatics. PET-MAD's energies favour large dipoles more than r²SCAN's do, so it probably exaggerates differences between layers. The slab's free faces can set its gap. The melt's height is fixed by an assumed volume for each oxide, which the added thickness mostly repeats.", "note": "This is one small glass. Its step scatters from glass to glass by 0.6 to 1.2 V, depending on the layer, so only the mean of many is a prediction. A state's shares are as the DFT code divides it among the atoms, and another division would give other shares.", "zero_of_the_shifts": "The blank only adds HfO₂ to HfO₂, which should shift nothing, yet its vacuum step lies 0.26 ± 0.05 V from that of the stack with no layer, for an unknown cause. So the zero of these shifts is unsure by about that much, and those from the blank were mostly more negative than the measured ones.", "threshold_shift_of_all_cells_V": {"mean": -0.555, "standard_error": 0.072, "cells": 128, "mean_from_the_stack_with_no_layer": -0.291}, "r2SCAN": {"vacuum_step_hafnia_less_silica_eV": -1.0, "slab_gap_eV": 4.192, "highest_filled_state_shares": {"O": 0.93, "Si": 0.0, "Hf": 0.02, "Th": 0.04, "Sr": 0.0}, "lowest_empty_state_shares": {"O": 0.39, "Si": 0.0, "Hf": 0.6, "Th": 0.01, "Sr": 0.0}, "threshold_shift_V": -0.923, "largest_force_left_eV_per_angstrom": 0.084, "dopants": {"Sr": {"effective_coordination_number": 5.76, "oxygen_bond_angstrom": 2.538, "share_of_its_oxygens_on_Si": 0.31, "share_of_its_oxygens_on_Hf": 0.54}, "Th": {"effective_coordination_number": 5.22, "oxygen_bond_angstrom": 2.311, "share_of_its_oxygens_on_Si": 0.34, "share_of_its_oxygens_on_Hf": 0.66}}, "Si_O_Si_bridges": 43, "oxygens_on_one_Si": 10, "O_O_bonds": 0}, "structure_from_the_learned_potentials": {"cell_angstrom": [10.5, 10.5, 30.0], "elements": "O O O O O Si O Si O O O O Si O Si O Si O Si O O O O Si O Si Si Si O Si O O O Si O Si Si O Si Si O O Si O O Si O Si O O O O O O O Si Si O O O O Si O O O O O O Si O O Si O O O O Hf O Hf Hf Hf Hf O O O O O O O Hf O O O O O O Hf O Hf Hf O O O O O O Hf O O O O Hf O Hf O O O Hf O Hf O O O O Hf O O O O O Hf Hf Hf O O Hf Hf O O Hf O Hf Hf Hf O O Th O O O Th Th O O Th O O Th O O O O Sr Th Sr O", "tags": "1110100010101001100111111110100100011111110100100011001110100000010000101121112222212122212111212212111121221121212122222211221222121111121121121111111111111111111111", "positions_angstrom": [[4.666, 1.404, 10.846], [2.497, 7.647, 10.082], [5.103, 3.74, 12.118], [7.817, 4.798, 8.255], [0.02, 4.006, 12.269], [1.522, 1.25, 6.504], [5.402, 3.393, 7.998], [4.64, 0.647, 6.635], [6.072, 1.694, 13.201], [2.52, 8.545, 5.684], [4.063, 4.61, 9.991], [1.077, 5.396, 6.984], [4.604, 0.221, 9.705], [9.558, 6.74, 8.216], [8.636, 4.002, 7.098], [9.326, 1.269, 9.795], [7.732, 8.332, 15.636], [3.071, 0.876, 6.39], [10.462, 2.067, 8.857], [8.285, 9.688, 14.913], [2.707, 8.32, 12.678], [7.552, 6.38, 10.286], [5.187, 9.639, 12.773], [10.316, 5.465, 11.615], [8.907, 1.574, 12.621], [2.528, 7.149, 11.606], [6.292, 9.393, 11.624], [1.106, 8.886, 6.401], [9.22, 6.449, 12.316], [4.436, 5.568, 6.003], [0.708, 10.421, 5.941], [0.821, 2.837, 10.036], [4.964, 9.688, 6.001], [10.241, 6.297, 6.796], [1.336, 2.779, 5.898], [7.252, 5.413, 14.63], [3.849, 4.553, 11.554], [7.629, 10.279, 11.362], [5.752, 2.292, 11.746], [8.342, 1.253, 11.138], [2.515, 3.772, 11.936], [9.806, 5.193, 10.115], [2.011, 4.146, 6.531], [6.948, 5.513, 12.974], [1.316, 8.785, 8.028], [4.153, 4.334, 8.482], [1.285, 1.524, 12.312], [5.995, 3.208, 6.473], [0.04, 7.7, 6.018], [4.352, 5.691, 7.623], [1.175, 6.31, 11.854], [3.222, 6.177, 14.469], [7.597, 3.036, 6.368], [9.241, 5.176, 6.129], [3.055, 10.176, 9.674], [1.12, 2.953, 11.628], [7.639, 6.54, 11.917], [9.753, 3.099, 7.839], [6.822, 7.918, 12.159], [5.626, 4.54, 5.608], [3.855, 8.33, 7.923], [4.02, 8.399, 6.293], [4.667, 7.1, 5.557], [5.421, 1.825, 5.869], [1.115, 1.322, 8.049], [5.53, 9.467, 10.18], [2.792, 3.655, 7.884], [5.012, 0.698, 8.219], [2.661, 8.774, 8.945], [3.067, 4.83, 5.489], [7.112, 2.325, 10.842], [8.626, 5.834, 9.184], [3.392, 1.727, 14.704], [8.558, 8.319, 17.037], [2.354, 2.054, 24.51], [7.809, 0.377, 18.771], [5.987, 1.474, 18.782], [6.278, 8.282, 19.85], [7.604, 8.452, 24.083], [2.352, 5.866, 22.988], [0.603, 8.453, 24.086], [0.604, 3.202, 24.085], [7.604, 6.979, 22.695], [2.254, 5.783, 16.761], [0.603, 9.704, 22.501], [4.538, 2.584, 19.688], [0.604, 1.73, 22.695], [5.854, 7.307, 24.509], [0.604, 4.453, 22.503], [2.35, 6.823, 18.434], [9.351, 9.746, 24.456], [5.922, 1.33, 16.693], [0.578, 5.903, 19.003], [5.8, 5.494, 15.351], [9.352, 2.054, 24.509], [0.421, 0.62, 18.91], [4.104, 8.452, 24.086], [7.602, 1.729, 22.695], [9.917, 3.817, 16.29], [5.853, 5.865, 22.987], [9.344, 5.723, 20.936], [1.04, 3.933, 15.238], [5.839, 5.249, 20.797], [3.354, 2.623, 17.269], [2.353, 7.305, 24.511], [9.338, 0.422, 20.912], [5.852, 0.616, 22.985], [9.353, 7.305, 24.51], [2.366, 0.369, 20.694], [1.952, 8.276, 20.036], [4.101, 4.452, 22.504], [0.582, 9.655, 20.386], [7.603, 9.703, 22.499], [3.987, 0.675, 16.301], [4.101, 9.702, 22.502], [7.911, 5.809, 18.738], [2.351, 9.747, 24.459], [2.352, 0.617, 22.986], [0.604, 6.98, 22.696], [9.353, 0.617, 22.984], [5.853, 2.056, 24.51], [5.852, 4.497, 24.461], [3.754, 9.535, 15.11], [9.436, 8.529, 19.758], [7.603, 3.201, 24.086], [4.103, 1.73, 22.696], [9.768, 5.756, 16.596], [4.103, 6.978, 22.699], [7.601, 4.452, 22.502], [2.35, 4.496, 24.462], [7.733, 4.613, 20.342], [9.354, 5.866, 22.986], [7.684, 9.554, 20.338], [5.99, 0.353, 20.69], [7.366, 2.948, 19.146], [2.541, 1.581, 18.876], [3.96, 4.377, 20.344], [9.353, 4.495, 24.459], [2.095, 0.45, 17.08], [9.23, 1.862, 19.298], [5.854, 9.747, 24.458], [0.542, 4.496, 20.394], [9.52, 6.922, 18.24], [4.103, 3.201, 24.087], [8.022, 6.889, 14.851], [3.921, 5.455, 18.72], [3.222, 4.181, 15.669], [8.126, 4.067, 15.011], [4.226, 0.323, 18.51], [9.407, 3.206, 20.717], [4.163, 9.169, 20.133], [0.085, 10.095, 16.573], [9.422, 1.71, 16.042], [10.226, 3.268, 18.206], [7.768, 1.433, 14.566], [3.818, 6.151, 11.904], [0.952, 9.694, 14.64], [2.582, 0.086, 13.348], [3.879, 8.095, 18.218], [2.03, 3.192, 19.954], [0.765, 8.076, 17.407], [6.137, 8.325, 15.857], [0.881, 6.832, 15.019], [4.732, 7.663, 14.138], [5.851, 6.737, 17.875], [2.336, 5.573, 20.917]]}, "structure_after_r2SCAN": {"cell_angstrom": [10.5, 10.5, 30.0], "elements": "O O O O O Si O Si O O O O Si O Si O Si O Si O O O O Si O Si Si Si O Si O O O Si O Si Si O Si Si O O Si O O Si O Si O O O O O O O Si Si O O O O Si O O O O O O Si O O Si O O O O Hf O Hf Hf Hf Hf O O O O O O O Hf O O O O O O Hf O Hf Hf O O O O O O Hf O O O O Hf O Hf O O O Hf O Hf O O O O Hf O O O O O Hf Hf Hf O O Hf Hf O O Hf O Hf Hf Hf O O Th O O O Th Th O O Th O O Th O O O O Sr Th Sr O", "tags": "1110100010101001100111111110100100011111110100100011001110100000010000101121112222212122212111212212111121221121212122222211221222121111121121121111111111111111111111", "positions_angstrom": [[4.68, 1.385, 10.877], [2.479, 7.636, 10.055], [5.101, 3.709, 12.198], [7.817, 4.798, 8.255], [0.038, 4.037, 12.276], [1.522, 1.25, 6.504], [5.402, 3.393, 7.998], [4.64, 0.647, 6.635], [6.188, 1.658, 13.178], [2.52, 8.545, 5.684], [4.184, 4.473, 10.003], [1.077, 5.396, 6.984], [4.625, 0.222, 9.708], [9.558, 6.74, 8.216], [8.636, 4.002, 7.098], [9.318, 1.261, 9.739], [7.935, 8.454, 15.526], [3.071, 0.876, 6.39], [10.462, 2.067, 8.857], [8.446, 9.801, 14.778], [2.783, 8.319, 12.64], [7.558, 6.408, 10.266], [5.226, 9.668, 12.657], [10.354, 5.491, 11.606], [8.971, 1.664, 12.529], [2.585, 7.146, 11.582], [6.363, 9.426, 11.547], [1.106, 8.886, 6.401], [9.271, 6.512, 12.265], [4.436, 5.568, 6.003], [0.708, 10.421, 5.941], [0.804, 2.853, 10.034], [4.964, 9.688, 6.001], [10.241, 6.297, 6.796], [1.336, 2.779, 5.898], [7.426, 5.478, 14.591], [3.889, 4.541, 11.55], [7.687, 10.308, 11.3], [5.788, 2.286, 11.765], [8.36, 1.299, 11.094], [2.515, 3.821, 11.88], [9.814, 5.202, 10.114], [2.011, 4.146, 6.531], [7.009, 5.555, 12.951], [1.316, 8.785, 8.028], [4.153, 4.334, 8.482], [1.34, 1.549, 12.286], [5.995, 3.208, 6.473], [0.04, 7.7, 6.018], [4.352, 5.691, 7.623], [1.222, 6.322, 11.864], [3.522, 6.184, 14.288], [7.597, 3.036, 6.368], [9.241, 5.176, 6.129], [3.079, 10.162, 9.695], [1.125, 2.974, 11.625], [7.694, 6.58, 11.887], [9.753, 3.099, 7.839], [6.891, 7.967, 12.124], [5.626, 4.54, 5.608], [3.855, 8.33, 7.923], [4.02, 8.399, 6.293], [4.667, 7.1, 5.557], [5.421, 1.825, 5.869], [1.115, 1.322, 8.049], [5.593, 9.476, 10.107], [2.792, 3.655, 7.884], [5.012, 0.698, 8.219], [2.661, 8.774, 8.945], [3.067, 4.83, 5.489], [7.102, 2.346, 10.797], [8.626, 5.834, 9.184], [3.635, 1.767, 14.539], [8.836, 8.418, 16.874], [2.694, 2.142, 24.266], [8.139, 0.454, 18.534], [6.315, 1.543, 18.57], [6.613, 8.349, 19.688], [7.943, 8.539, 23.84], [2.692, 5.953, 22.744], [0.943, 8.54, 23.842], [0.943, 3.289, 23.842], [7.944, 7.066, 22.452], [2.521, 5.948, 16.561], [0.942, 9.791, 22.257], [4.889, 2.632, 19.508], [0.944, 1.818, 22.452], [6.194, 7.394, 24.266], [0.944, 4.541, 22.259], [2.677, 6.853, 18.291], [9.691, 9.833, 24.213], [6.253, 1.401, 16.446], [0.886, 5.982, 18.794], [6.01, 5.509, 15.378], [9.692, 2.142, 24.265], [0.737, 0.731, 18.708], [4.444, 8.539, 23.843], [7.942, 1.817, 22.451], [10.207, 3.92, 16.17], [6.192, 5.953, 22.744], [9.674, 5.796, 20.698], [1.35, 3.888, 15.194], [6.163, 5.345, 20.531], [3.742, 2.659, 17.111], [2.693, 7.393, 24.268], [9.661, 0.512, 20.677], [6.192, 0.704, 22.741], [9.693, 7.392, 24.267], [2.707, 0.448, 20.475], [2.296, 8.373, 19.856], [4.441, 4.539, 22.26], [0.912, 9.734, 20.163], [7.942, 9.79, 22.256], [4.273, 0.737, 16.119], [4.441, 9.789, 22.258], [8.259, 5.852, 18.497], [2.69, 9.834, 24.216], [2.692, 0.704, 22.742], [0.943, 7.067, 22.453], [9.693, 0.704, 22.74], [6.193, 2.143, 24.266], [6.192, 4.585, 24.218], [3.951, 9.572, 14.982], [9.771, 8.625, 19.546], [7.943, 3.289, 23.842], [4.443, 1.817, 22.453], [10.09, 5.885, 16.358], [4.442, 7.066, 22.456], [7.941, 4.54, 22.259], [2.69, 4.584, 24.219], [8.06, 4.688, 20.108], [9.693, 5.954, 22.743], [8.022, 9.635, 20.106], [6.332, 0.438, 20.457], [7.69, 3.025, 18.91], [2.869, 1.644, 18.684], [4.287, 4.43, 20.107], [9.692, 4.582, 24.215], [2.394, 0.532, 16.909], [9.543, 1.96, 19.078], [6.193, 9.835, 24.215], [0.852, 4.54, 20.137], [9.851, 7.007, 18.026], [4.443, 3.289, 23.843], [8.128, 6.987, 14.742], [4.222, 5.412, 18.419], [3.528, 4.276, 15.577], [8.348, 4.166, 14.932], [4.572, 0.374, 18.289], [9.715, 3.265, 20.527], [4.499, 9.243, 19.934], [0.333, 10.206, 16.463], [9.633, 1.819, 16.056], [10.586, 3.451, 18.104], [7.926, 1.558, 14.56], [3.884, 6.156, 11.765], [1.15, 9.764, 14.522], [2.772, 0.139, 13.219], [4.22, 8.106, 18.077], [2.389, 3.273, 19.751], [1.057, 8.19, 17.271], [6.346, 8.453, 15.806], [1.222, 7.046, 14.856], [4.959, 7.74, 14.079], [6.166, 6.749, 17.748], [2.68, 5.678, 20.636]]}, "run_times": ["melt and quench of 2 cells with the learned potential PET-MAD, 64 runs (166 atoms): 2,112 to 5,669 s each on 4 vCPUs (AMD EPYC, Intel Xeon).", "r²SCAN relaxation, 128 runs (166 atoms): 172 to 1,540 s each on 16 vCPUs (AMD EPYC, Intel Xeon).", "HSE06 single point, 4 runs (166 atoms): 456 to 964 s each on 16 vCPUs (AMD EPYC, Intel Xeon)."]}